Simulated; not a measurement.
{"material": "amorphous SiO₂/largely crystalline HfO₂ with an oxide layer of Ce, at 3.6×10¹⁴ cations/cm²", "family": "thinner and thicker dipole layers between amorphous silica and largely crystalline hafnia", "design": {"dopant": "Ce", "codopant": null, "share": 50, "cations": 4}, "added_cations_1e14_per_cm2": {"Ce": 3.63}, "method": "Learned potentials made this structure. NEP89 quenched the two films, and PET-MAD relaxed them, and then, with every mass set to 25 u, melted the middle of the stack at 5000 K, held it at 3200 K for 4.5 ps, cooled it to 1400 K in 9 ps and then to 100 K, and relaxed it. r²SCAN at 500 eV (PAW, Γ point, dipole correction) then relaxed it for up to 12 steps, towards 0.12 eV/Å. Atoms tagged 0 stayed where the potentials put them, and those tagged 2 moved as one body. The undoped stacks' and crystalline oxides' values were calculated beforehand in the DFT code, with the same PAW files. A threshold shift is the vacuum step of a blank, which is the same stack with a layer of HfO₂, less this stack's. The blank's layer has as many cations as this one. What HSE06 adds to the blank is taken from a blank with eight. No cell was tested for whether bonds still join the silica to the hafnia.", "check_against_measurements": "At this dose the method failed its check. With La, Al and Y, mean shifts from the blank were 0.165 V off, where predicting no shift gives 0.166, though the three came out in the measured order. From the stack with no layer, which wasn't the check's zero, they were 0.05 V off. The measured values were interpolated or scaled from other doses, and the other elements and quantities are unchecked at this one. No measured shift was compared for Ce.", "limits": "There is no silicon channel, gate metal or fixed charge, and the layer was put at the interface by hand. The potentials have no explicit long-range electrostatics. PET-MAD's energies favour large dipoles more than r²SCAN's do, so it probably exaggerates differences between layers. The slab's free faces can set its gap. The melt's height is fixed by an assumed volume for each oxide, which the added thickness mostly repeats.", "note": "This is one small glass. Its step scatters from glass to glass by 0.6 to 1.2 V, depending on the layer, so only the mean of many is a prediction. A state's shares are as the DFT code divides it among the atoms, and another division would give other shares.", "zero_of_the_shifts": "The blank only adds HfO₂ to HfO₂, which should shift nothing, yet its vacuum step lies 0.21 ± 0.05 V from that of the stack with no layer, for an unknown cause. So the zero of these shifts is unsure by about that much, and those from the blank were mostly more negative than the measured ones.", "threshold_shift_of_all_cells_V": {"mean": -0.343, "standard_error": 0.061, "cells": 125, "mean_from_the_stack_with_no_layer": -0.133}, "r2SCAN": {"vacuum_step_hafnia_less_silica_eV": -0.952, "slab_gap_eV": 1.31, "highest_filled_state_shares": {"O": 0.96, "Si": 0.0, "Hf": 0.04, "Ce": 0.0}, "lowest_empty_state_shares": {"O": 0.03, "Si": 0.0, "Hf": 0.0, "Ce": 0.97}, "threshold_shift_V": -1.04, "largest_force_left_eV_per_angstrom": 0.091, "dopants": {"Ce": {"effective_coordination_number": 4.57, "oxygen_bond_angstrom": 2.201, "share_of_its_oxygens_on_Si": 0.53, "share_of_its_oxygens_on_Hf": 0.58}}, "Si_O_Si_bridges": 41, "oxygens_on_one_Si": 14, "O_O_bonds": 0}, "structure_from_the_learned_potentials": {"cell_angstrom": [10.5, 10.5, 28.0], "elements": "O O O Si O Si O Si O O O Si Si O Si O Si O O Si O O O Si Si O O O Si Si O Si O Si O Si O Si O Si O O Si O Si O O O O Si O O O O O O O O O O Si O Si O Si O O O O O Si O Hf Hf O Hf O O O O O O Hf O Hf Hf O Hf O Hf O O O O O Hf Hf Hf O O Hf O Hf O O O O Hf Hf O O O Hf O O O Hf O O Hf O O O Hf O O O O O O Hf O Hf O O O Hf O O Hf O O Hf O O O O O Ce Ce Ce O Ce O O O", "tags": "111010011010001111101001000000111001010101100100101101010011110010001110222112122122121111221112111212121121212122121122212221212111212212121221111111111111", "positions_angstrom": [[2.834, 5.709, 9.971], [3.975, 1.485, 12.007], [4.582, 0.234, 9.789], [3.048, 6.274, 8.447], [5.44, 5.626, 9.796], [3.704, 4.766, 5.982], [3.866, 1.414, 7.492], [4.465, 0.069, 11.403], [3.269, 5.288, 14.305], [5.513, 8.206, 5.367], [6.048, 5.281, 13.999], [8.765, 9.824, 6.3], [5.03, 0.634, 8.309], [2.208, 0.648, 5.543], [1.867, 9.617, 11.715], [5.901, 10.055, 11.964], [5.6, 7.076, 9.028], [8.17, 9.129, 11.056], [8.341, 1.295, 9.846], [8.962, 6.721, 6.491], [4.377, 6.375, 12.117], [8.94, 5.704, 7.771], [10.147, 10.12, 5.456], [4.196, 5.396, 10.837], [7.987, 1.631, 8.287], [7.657, 6.452, 5.521], [0.04, 3.918, 8.928], [5.44, 9.821, 7.418], [5.764, 9.775, 5.811], [8.961, 4.293, 8.567], [3.467, 9.407, 11.937], [6.711, 8.696, 11.563], [0.596, 1.468, 9.036], [3.611, 1.467, 5.892], [2.461, 5.691, 5.379], [4.617, 5.935, 13.67], [8.666, 0.412, 7.49], [9.381, 9.902, 15.644], [1.766, 6.825, 7.626], [0.817, 10.364, 9.042], [6.324, 6.992, 7.565], [8.16, 4.31, 9.954], [3.054, 2.808, 11.844], [6.371, 1.542, 8.359], [6.106, 6.777, 5.959], [9.322, 0.566, 12.068], [8.414, 3.063, 7.637], [5.112, 5.533, 5.556], [1.928, 9.916, 10.097], [1.471, 6.856, 6.017], [6.129, 8.057, 10.181], [9.967, 9.757, 9.643], [4.819, 0.511, 5.216], [9.413, 5.533, 11.886], [8.879, 8.308, 6.896], [4.172, 3.952, 11.544], [3.632, 4.993, 7.602], [3.628, 3.132, 5.57], [2.384, 6.91, 16.699], [8.996, 0.798, 14.938], [8.928, 10.492, 10.636], [7.045, 7.801, 12.865], [1.202, 9.896, 5.962], [1.726, 8.403, 5.482], [8.899, 4.09, 11.384], [1.096, 9.805, 7.566], [4.09, 7.516, 8.646], [7.354, 10.024, 5.483], [7.908, 3.429, 12.455], [2.162, 2.844, 10.477], [0.664, 2.813, 9.919], [10.402, 6.494, 5.749], [4.108, 9.412, 22.35], [9.365, 9.407, 22.363], [5.255, 0.659, 22.785], [0.742, 9.409, 18.45], [1.494, 7.615, 19.152], [0.329, 2.407, 20.966], [9.437, 2.71, 17.753], [5.581, 5.911, 20.966], [5.251, 4.162, 22.78], [4.141, 4.596, 18.474], [4.104, 5.909, 22.35], [8.111, 2.407, 20.78], [4.212, 9.29, 18.758], [1.446, 0.659, 21.248], [7.957, 9.542, 16.424], [2.499, 0.414, 15.903], [4.358, 0.81, 15.298], [5.731, 5.924, 18.544], [0.332, 9.409, 20.967], [8.106, 5.911, 20.779], [0.979, 0.768, 19.103], [7.068, 2.814, 15.325], [1.471, 4.136, 19.119], [1.441, 7.658, 21.244], [7.757, 2.551, 18.682], [4.194, 2.447, 18.84], [4.147, 7.195, 18.726], [2.815, 0.664, 22.723], [1.388, 4.355, 14.665], [0.008, 7.654, 22.778], [2.463, 5.907, 18.418], [5.251, 7.66, 22.781], [6.822, 4.26, 19.174], [6.433, 6.261, 16.749], [8.069, 0.66, 22.741], [2.513, 7.412, 14.89], [4.106, 2.409, 22.352], [1.412, 0.449, 12.521], [2.854, 5.906, 20.761], [0.969, 8.335, 12.102], [1.442, 4.157, 21.245], [2.86, 9.42, 20.763], [9.453, 8.645, 18.439], [5.586, 9.412, 20.971], [0.943, 2.767, 17.696], [5.919, 2.257, 17.71], [2.811, 4.16, 22.719], [9.363, 2.405, 22.362], [0.326, 5.906, 20.962], [0.909, 6.311, 14.212], [8.066, 7.66, 22.736], [6.696, 4.16, 21.262], [0.008, 4.156, 22.78], [1.443, 4.428, 16.642], [2.858, 2.407, 20.762], [9.462, 8.712, 14.545], [2.812, 7.661, 22.713], [2.867, 1.969, 17.523], [7.635, 9.256, 18.507], [9.952, 3.787, 14.304], [9.36, 5.905, 22.361], [7.39, 0.643, 19.13], [8.065, 4.158, 22.736], [8.115, 9.417, 20.78], [7.863, 4.226, 14.253], [0.012, 0.656, 22.783], [6.695, 7.643, 19.198], [6.7, 0.66, 21.265], [0.237, 10.038, 16.543], [5.585, 2.409, 20.972], [6.696, 7.66, 21.263], [5.7, 9.545, 17.485], [2.7, 9.687, 17.556], [2.068, 3.128, 13.099], [2.226, 9.329, 14.773], [8.463, 6.141, 14.659], [9.756, 7.336, 12.95], [6.875, 7.436, 15.108], [6.286, 0.977, 15.895], [10.19, 3.039, 11.244], [10.421, 1.654, 13.448], [1.231, 1.984, 15.532], [4.589, 7.384, 14.495], [4.481, 0.624, 19.438]]}, "structure_after_r2SCAN": {"cell_angstrom": [10.5, 10.5, 28.0], "elements": "O O O Si O Si O Si O O O Si Si O Si O Si O O Si O O O Si Si O O O Si Si O Si O Si O Si O Si O Si O O Si O Si O O O O Si O O O O O O O O O O Si O Si O Si O O O O O Si O Hf Hf O Hf O O O O O O Hf O Hf Hf O Hf O Hf O O O O O Hf Hf Hf O O Hf O Hf O O O O Hf Hf O O O Hf O O O Hf O O Hf O O O Hf O O O O O O Hf O Hf O O O Hf O O Hf O O Hf O O O O O Ce Ce Ce O Ce O O O", "tags": "111010011010001111101001000000111001010101100100101101010011110010001110222112122122121111221112111212121121212122121122212221212111212212121221111111111111", "positions_angstrom": [[2.862, 5.729, 9.985], [4.058, 1.525, 12.0], [4.607, 0.238, 9.792], [3.048, 6.274, 8.447], [5.474, 5.644, 9.777], [3.704, 4.766, 5.982], [3.866, 1.414, 7.492], [4.538, 0.104, 11.406], [3.415, 5.368, 14.322], [5.513, 8.206, 5.367], [6.189, 5.36, 13.97], [8.765, 9.824, 6.3], [5.03, 0.634, 8.309], [2.208, 0.648, 5.543], [1.949, 9.683, 11.69], [5.978, 10.092, 11.95], [5.605, 7.094, 9.02], [8.19, 9.164, 10.949], [8.388, 1.329, 9.839], [8.962, 6.721, 6.491], [4.453, 6.403, 12.108], [8.94, 5.704, 7.771], [10.147, 10.12, 5.456], [4.245, 5.424, 10.83], [7.987, 1.631, 8.287], [7.657, 6.452, 5.521], [0.04, 3.918, 8.928], [5.44, 9.821, 7.418], [5.764, 9.775, 5.811], [8.961, 4.293, 8.567], [3.539, 9.448, 11.948], [6.766, 8.728, 11.519], [0.663, 1.489, 9.024], [3.611, 1.467, 5.892], [2.461, 5.691, 5.379], [4.753, 6.007, 13.666], [8.666, 0.412, 7.49], [9.422, 10.046, 15.6], [1.766, 6.825, 7.626], [0.88, 10.387, 9.039], [6.324, 6.992, 7.565], [8.188, 4.311, 9.974], [3.127, 2.84, 11.805], [6.371, 1.542, 8.359], [6.106, 6.777, 5.959], [9.378, 0.562, 12.075], [8.414, 3.063, 7.637], [5.112, 5.533, 5.556], [2.009, 9.921, 10.067], [1.471, 6.856, 6.017], [6.124, 8.083, 10.172], [10.042, 9.794, 9.668], [4.819, 0.511, 5.216], [9.399, 5.546, 11.934], [8.879, 8.308, 6.896], [4.25, 3.969, 11.498], [3.632, 4.993, 7.602], [3.628, 3.132, 5.57], [2.538, 7.102, 16.645], [9.062, 0.939, 14.878], [8.979, 10.528, 10.631], [7.149, 7.844, 12.818], [1.202, 9.896, 5.962], [1.726, 8.403, 5.482], [8.933, 4.094, 11.401], [1.096, 9.805, 7.566], [4.09, 7.516, 8.646], [7.354, 10.024, 5.483], [7.996, 3.396, 12.505], [2.22, 2.865, 10.449], [0.715, 2.834, 9.905], [10.402, 6.494, 5.749], [4.172, 9.691, 22.313], [9.428, 9.686, 22.325], [5.318, 0.938, 22.747], [0.795, 9.661, 18.408], [1.569, 7.884, 19.105], [0.392, 2.686, 20.928], [9.521, 2.95, 17.732], [5.644, 6.19, 20.928], [5.314, 4.44, 22.742], [4.224, 4.87, 18.47], [4.168, 6.187, 22.312], [8.174, 2.686, 20.742], [4.265, 9.566, 18.759], [1.509, 0.938, 21.21], [8.003, 9.731, 16.406], [2.597, 0.613, 15.871], [4.463, 1.006, 15.3], [5.807, 6.19, 18.53], [0.395, 9.687, 20.93], [8.169, 6.189, 20.741], [1.021, 1.036, 19.041], [7.318, 3.042, 15.502], [1.557, 4.389, 19.086], [1.504, 7.936, 21.206], [7.84, 2.842, 18.642], [4.229, 2.718, 18.833], [4.231, 7.47, 18.724], [2.878, 0.942, 22.686], [1.526, 4.436, 14.638], [0.071, 7.932, 22.74], [2.558, 6.177, 18.41], [5.314, 7.938, 22.743], [6.9, 4.541, 19.133], [6.499, 6.501, 16.72], [8.132, 0.938, 22.703], [2.66, 7.558, 14.829], [4.169, 2.687, 22.315], [1.487, 0.539, 12.441], [2.917, 6.184, 20.723], [1.078, 8.397, 12.129], [1.505, 4.436, 21.208], [2.923, 9.698, 20.725], [9.516, 8.883, 18.417], [5.649, 9.691, 20.933], [1.026, 2.996, 17.716], [5.954, 2.52, 17.708], [2.874, 4.439, 22.681], [9.426, 2.683, 22.325], [0.389, 6.185, 20.925], [1.047, 6.427, 14.182], [8.129, 7.938, 22.698], [6.76, 4.438, 21.224], [0.071, 4.435, 22.742], [1.517, 4.598, 16.592], [2.922, 2.685, 20.724], [9.445, 8.809, 14.545], [2.875, 7.94, 22.675], [2.946, 2.198, 17.487], [7.715, 9.52, 18.5], [10.082, 3.909, 14.237], [9.423, 6.184, 22.324], [7.49, 0.928, 19.049], [8.128, 4.437, 22.698], [8.178, 9.695, 20.742], [8.02, 4.348, 14.25], [0.075, 0.935, 22.745], [6.764, 7.913, 19.157], [6.764, 0.939, 21.227], [0.289, 10.202, 16.474], [5.648, 2.688, 20.934], [6.759, 7.939, 21.225], [5.766, 9.862, 17.485], [2.764, 9.936, 17.546], [2.162, 3.204, 13.056], [2.377, 9.482, 14.777], [8.586, 6.268, 14.668], [9.892, 7.371, 12.97], [7.018, 7.615, 15.066], [6.367, 1.214, 15.983], [10.246, 3.066, 11.239], [10.5, 1.76, 13.395], [1.335, 2.154, 15.447], [4.735, 7.482, 14.45], [4.554, 0.899, 19.434]]}, "run_times": ["melt and quench of 2 cells with the learned potential PET-MAD, 64 runs (156 atoms): 2,606 to 5,207 s each on 4 vCPUs (AMD EPYC, Intel Xeon).", "r²SCAN relaxation, 128 runs (156 atoms): 310 to 4,120 s each on 16 vCPUs (AMD EPYC, Intel Xeon).", "HSE06 single point, 4 runs (156 atoms): 414 to 1,351 s each on 16 vCPUs (AMD EPYC)."]}